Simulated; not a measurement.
{"formula": "LuPO4", "space_group": "I4_1/amd", "property": "refractive index and optical absorption", "method": {"name": "r²SCAN by independent particles, moved to HSE06's gap, without excitons, local fields, phonons or spin–orbit coupling", "program": "dft", "known_error": "In our tests on 54 crystals with direct gaps over 1.2 eV, it missed the refractive index measured below the gap by 3% on average, while Abbe numbers were about a quarter too high, and absorption near the edge was often only half the measured."}, "notes": ["r²SCAN puts lutetium's filled 4f level too high, so it may form the valence top here or mix into it, where a real crystal's doesn't.", "The onsets share the error of HSE06's gap. In our tests on 19 crystals other than halides to which it gave over 6 eV, HSE06 missed the measured gap, mostly an edge of absorption, by 0.65 eV on average, and was usually too narrow.", "The remaining notes are on the crystal's structure and ground state.", "The gap in r²SCAN is typically 20 to 30% too narrow, by our tests."], "values": {"refractive_index_at_long_wavelengths": 1.76, "electronic_permittivity": 3.1, "refractive_index_at_589_nm": 1.78, "refractive_index_at_589_nm_by_polarisation": {"across c": 1.75, "along c": 1.82}, "birefringence_at_long_wavelengths": 0.066, "birefringence_at_589_nm": 0.068, "abbe_number": 75, "onset_of_direct_absorption_at_1_per_μm_eV": 8.47, "onset_above_band_gap_eV": 0.44, "onset_of_direct_absorption_at_10_per_μm_eV": 8.55, "direct_absorption_at_589_nm_per_μm": 0, "efficiency_of_an_ideal_solar_cell_0.5_μm_thick_by_direct_absorption_percent": 0.0}, "measured": ["Measured: refractive index 1.855 (at 589 nm, along c).", "Measured: refractive index 1.675 (at 589 nm, in the basal plane)."], "structure": {"origin_choice": 2, "cell": {"a": 6.796, "c": 5.955}, "sites": [["Lu", "4a", 0, 0.75, 0.125], ["P", "4b", 0, 0.25, 0.375], ["O", "16h", 0, 0.0733, 0.213]], "relaxed_in": "r²SCAN", "starting_structure": "a measured one from the Crystallography Open Database"}, "ground_state": {"method": "r²SCAN", "program": "dft", "energy_above_hull_meV_per_atom": 0, "magnetic_order": "none"}, "notes_on_the_results": {"notes": ["Every transition is moved up by 1.16 eV, which makes the least direct gap 8.03 eV, as in HSE06. That is also its band gap.", "The transition across r²SCAN's least direct gap, at Γ, is forbidden or nearly so: its Kane energy 2|p|²/m is under 0.01 eV. The first transition at that point whose mean Kane energy is 1 eV or more lies 0.67 eV higher.", "Direct absorption that is under 1 per μm, but can still matter in a thick piece, begins at the least direct gap of 8.03 eV.", "Some polarisation reaches 1 per μm at 8.47 eV, and at 8.57 eV all of them do, a spread of 0.10 eV. By axis, it is first reached at 8.47 eV across c and 8.57 eV along c.", "Up to 15 eV, the mean ε₂, smoothed, has peaks of 2.4 at 8.9 eV and 5.0 at 10.4 eV."]}, "run_times": {"this_property": ["HSE06 single point with band energies (12 atoms, 32 k-points, bands at 1 k-point): 11 s on 16 vCPUs (AMD EPYC).", "r²SCAN single point with independent-particle optics, 2 runs (12 atoms, 5×5×5 k-mesh): 8 s (1 k-point for the optics, 35 empty bands) and 71 s (47 empty bands) on 4 vCPUs (AMD EPYC).", "Together these used 8.2 vCPU-minutes."]}}